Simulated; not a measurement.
{"formula": "BeS", "space_group": "F-43m", "property": "the gap and the moments in HISS, a hybrid with two range separations", "method": {"name": "a middle-range hybrid, starting from the crystal as relaxed in r²SCAN", "program": "dft", "run_in": "HISS", "in_general": "HISS has exact exchange only at middle range (Lucero et al., 2012). Spin–orbit coupling and zero-point motion are left out. Allowing for those, in our tests it usually beat HSE06 in main-group semiconductors above 1.5 eV (tetrahedral ones mostly within 0.3), copper and silver halides, and wide-gap ionic crystals, though there it stays too narrow. Narrower gaps were too wide, and transition-metal oxides' by up to 3 eV. The DFT code gives the levels and the moments, and our own scripts find the band edges among them.", "caveats": ["The authors of HISS fitted its three parameters partly to the band gaps of a small set of solids, and this crystal may have been among them."]}, "notes": ["The DFT code calculated the crystal as relaxed in r²SCAN, with no atom moved, in HISS, which has exact exchange only at middle range, on PBE: at most 36%, where two electrons are 0.8 Å apart, and none where they meet or are far apart."], "values": {"band_gap_by_HISS_in_eV": 4.58, "excess_of_the_least_direct_gap_over_the_band_gap_by_HISS_in_eV": 2.89}, "structure": {"cell": {"a": 4.869}, "sites": [["Be", "4a", 0, 0, 0], ["S", "4c", 0.25, 0.25, 0.25]], "relaxed_in": "r²SCAN", "starting_structure": "a measured one from the Crystallography Open Database"}, "notes_on_the_results": {"notes": ["Band gap (HISS): 4.58 eV, indirect, from Γ to X. The least direct gap is 7.47 eV, at a point near k = (0.09, 0.03, 0). r²SCAN's own gap is 3.59 eV, and its least direct gap is 6.21 eV. Here k is in the reciprocal axes of the conventional cell."]}, "run_times": {"this_calculation": ["HISS single point with band energies (2 atoms, 6×6×6 k-mesh, bands at 2 k-points): 7 s on 16 vCPUs (AMD EPYC)."]}}